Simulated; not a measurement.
{"formula": "Sr2V2O4(SeO3)3", "space_group": "P2_1/c", "property": "Bader charges", "method": {"name": "r²SCAN, with Bader's analysis of the density", "program": "our DFT code", "known_error": "In our tests on over 100 crystals, our DFT code's and VASP's mean charges of an element differed by 0.01 e in the median, and by about 0.3 e at most, in perchlorates, where our DFT code's match a calculation with all the electrons."}, "notes": ["Sites are numbered by element in the order of the structure's list, and are given only where an element's atoms differ by 0.05 e or more.", "A Bader charge is not an oxidation state: in a salt it's usually smaller, and in an alloy it also counts how the atoms share the space.", "Our own script averages the atoms' charges, and gives any maximum of the density on a bond between two like atoms of a non-metal or metalloid to those atoms.", "The remaining notes are on the crystal's structure and ground state.", "In our tests on thirteen oxides of pentavalent V, the gap in r²SCAN was from 13% narrower than the measured one to 30% wider, and more often wider."], "values": {"mean_charges_e": {"Sr": 1.71, "V": 2.27, "Se": 2.09, "O": -1.09}, "charges_of_unlike_sites_e": {"O1": -1.19, "O2": -1.02, "O3": -1.15, "O4": -1.16, "O5": -1.15, "O6": -1.19, "O7": -0.88, "O8": -1.2, "O9": -0.83, "O10": -1.13, "O11": -1.18, "O12": -1.15, "O13": -1.0}, "mean_basin_volumes_Å3": {"Sr": 17.0, "V": 6.9, "Se": 16.0, "O": 15.5}}, "structure": {"cell": {"a": 14.836, "b": 9.741, "c": 8.42, "beta": 96.82}, "sites": [["Sr", "4e", 0.0409, 0.183, 0.1443], ["Sr", "4e", 0.3522, 0.2198, 0.5934], ["V", "4e", 0.1349, 0.5061, 0.0415], ["V", "4e", 0.4167, 0.5552, 0.4032], ["Se", "4e", 0.1463, 0.6757, 0.7096], ["Se", "4e", 0.2121, 0.0399, 0.9049], ["Se", "4e", 0.4189, 0.5442, 0.7984], ["O", "4e", 0.0624, 0.5903, 0.5996], ["O", "4e", 0.0684, 0.1087, 0.44], ["O", "4e", 0.1087, 0.6607, 0.8965], ["O", "4e", 0.1118, 0.656, 0.1958], ["O", "4e", 0.1374, 0.0992, 0.7404], ["O", "4e", 0.192, 0.1539, 0.0445], ["O", "4e", 0.2379, 0.0195, 0.5061], ["O", "4e", 0.3124, 0.1045, 0.8541], ["O", "4e", 0.3515, 0.6666, 0.3081], ["O", "4e", 0.3654, 0.5587, 0.6056], ["O", "4e", 0.3982, 0.1201, 0.3348], ["O", "4e", 0.4658, 0.0438, 0.7272], ["O", "4e", 0.485, 0.132, 0.0335]], "relaxed_in": "r²SCAN", "starting_structure": "a measured one from the Crystallography Open Database"}, "ground_state": {"method": "r²SCAN", "program": "our DFT code", "energy_above_hull_meV_per_atom": 0, "magnetic_order": "none"}, "run_times": {"this_property": ["Our DFT code, r²SCAN single point with Bader charges (80 atoms, 36 k-points): 1.7 min on 16 vCPUs (AMD EPYC)."]}}